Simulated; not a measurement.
{"step": "cyclo[CH2CH2CH2CH2CH2CH]* → cyclo[CH2CH2CH2CH2CHCH]* + H*", "face": "Ir(211)", "about": "Part of a network of reactions for the thermal atomic layer deposition of Ir on itself. The slab was cut from the crystal at rev-vdW-DF2's lattice (a = 3.859 Å), and is 8.5 Å thick, with its lowest 50% of atoms held. It has (111) terraces three atoms wide, between (100) steps. In rev-vdW-DF2's tests of this slab with Cl, CO and an adatom, a finer k-mesh than the energies' moved an energy of adsorption by up to 0.008 eV (0.4%), a wider cell (where the site was the same) by 0.009 eV (0.5%), and more held layers by 0.02 eV (1.2%), where the percentages are of those energies' mean size.", "method": "Plane-wave PAW DFT in our DFT code. rev-vdW-DF2 made the structures and vibrations, from starts that learned potentials proposed, and r²SCAN+rVV10, optB88-vdW and RPBE are single points on those structures. optB88-vdW is close kin to rev-vdW-DF2, so their agreement shows little, and RPBE has no dispersion, so it binds large fragments too weakly. A star marks what is adsorbed. Each fragment is alone in its cell on a clean face, where a film that grows is crowded and rough. Energies are electronic, with no zero-point energy unless they say so. The slab is Ir72, with its lowest 36 atoms held, in a cell of 1.09 nm² by 27.5 Å, with a dipole correction. Its k-mesh is 2×2 shifted for structures and 3×3 shifted for energies, which are extrapolated from a Gaussian smearing of 0.2 eV. Each energy had a search for lower electronic states. rev-vdW-DF2's also tested for a magnet, and the other methods have spin only where it found one. Wavenumbers are with the slab held still, so by the reduced mass the stretch of a bond to one of its atoms is too low, by up to about half where that atom is much the lighter. Reactants and products are each at their lowest found, and apart, from runs that aren't among those timed here. Atoms count as bonded within 1.22 times the sum of their covalent radii plus 0.1 Å, and hollows of different stacking aren't told apart.", "search": "The learned potential PET-MAD began 18 scans and 40 guesses with the bonds half made, and refined the lowest, which it also tried at 24 other places. Another learned potential climbed from 32 copies of the lowest tops. DFT tried 4 of the lowest paths, and a lower one may exist. Moves between sites and conformers are taken to be faster than the step. One calculator jumped between all these structures, which is the likely cause of any warning on its trajectory's energy.", "known_errors": ["Against 15 barriers of small molecules on Ru, Rh, Ir and NiAl, derived from measurements (three are those of functionals that match molecular beams, one of them RPBE), the mean absolute error was 0.41 eV (46% of the mean size) in rev-vdW-DF2, 0.50 (55%) in r²SCAN+rVV10, 0.35 (39%) in optB88-vdW and 0.16 (18%) in RPBE. On average rev-vdW-DF2 put the 7 from the gas 0.56 eV (77%) too low, the 5 splittings on the surface 0.29 eV (31%) too low and the 3 recombinations 0.28 eV (22%) too high. In rev-vdW-DF2, 29 differences between them of over 0.2 eV (0.87 on average) were 58% off, and 86% had the right sign. So rev-vdW-DF2 missed our pass mark (0.2 eV and 25%, with differences under 50% off and 85% right in sign). RPBE met it. Trends between faces are barely tested. No measured case had a halogen, a precursor or a large ligand, or was on Mo or a silicide.", "A random 162 steps were searched again on PET-MAD alone, about three times as hard and from another seed. In rev-vdW-DF2 its top was over 0.1 eV lower (about 14% of a typical barrier) in 24, and that much higher in 11. Only 10 of the lower ones were converged saddles that lead to the products, and those were at most 0.5 eV lower.", "As a test of the program alone, VASP made r²SCAN+rVV10 single points on the same structures for 1099 steps of smaller fragments without spin. Its barriers differed from our DFT code's by a mean 0.004 eV (0.6% of their mean size), and by at most 0.03."], "outcome": "The top is a saddle that was converged on DFT's forces, with a negative curvature along its mode. DFT relaxations from its two sides gave the structures before and after it. Those could stop at 0.05 eV/Å, so either may be a shelf and no true minimum.", "top_above_the_reactants_eV": {"rev-vdW-DF2": 0.26, "r²SCAN+rVV10": 0.18, "optB88-vdW": 0.37, "RPBE": 0.5, "range": "0.32 eV, 98% of their mean size (0.19 eV without RPBE)"}, "reaction_energy_eV": {"rev-vdW-DF2": -0.74, "r²SCAN+rVV10": -0.88, "optB88-vdW": -0.65, "RPBE": -0.55, "range": "0.33 eV, 47% of their mean size (0.23 eV without RPBE)", "signs": "agree"}, "rates": {"about": "By transition-state theory, at kT/h over the highest in free energy of the top and the two sides, with no tunnelling, diffusion or count of equivalent paths. Where two fragments meet, a constant is per site, and is to be multiplied by both coverages. The adsorbate's atoms vibrate harmonically on a rigid slab, with imaginary modes and those under 50 cm⁻¹ raised to that, which understates the entropy of what is loosely bound.", "°C": [200, 300, 400], "forward": {"rev-vdW-DF2_zero_point_change_to_the_top_eV": -0.13, "rev-vdW-DF2_prefactor_over_the_top_at_300_°C_per_s": "8.2e+12", "log10_rate_constant_per_s": {"rev-vdW-DF2": [11.4, 11.7, 11.9], "r²SCAN+rVV10": [12.3, 12.4, 12.6], "optB88-vdW": [10.3, 10.8, 11.2], "RPBE": [8.8, 9.6, 10.1], "range": [3.5, 2.8, 2.5], "range_without_RPBE": [2.0, 1.6, 1.4]}}, "backward": {"rev-vdW-DF2_zero_point_change_to_the_top_eV": 0.0, "rev-vdW-DF2_prefactor_over_the_top_at_300_°C_per_s": "1.1e+13", "log10_rate_constant_per_s": {"rev-vdW-DF2": [2.4, 4.3, 5.6], "r²SCAN+rVV10": [1.8, 3.8, 5.2], "optB88-vdW": [2.2, 4.1, 5.5], "RPBE": [1.8, 3.8, 5.2], "range": [0.6, 0.5, 0.4], "range_without_RPBE": [0.6, 0.5, 0.4]}}}, "in_rev-vdW-DF2": {"apart": {"cyclo[CH2CH2CH2CH2CH2CH]*": "C to 2 Ir; H to 1 Ir", "cyclo[CH2CH2CH2CH2CHCH]*": "C to 2 Ir; H to 1 Ir; C to 1 Ir", "H*": "H to 2 Ir"}, "along_the_path": {"before": {"eV_against_the_top_on_the_structures_mesh": -0.05, "parting_C3–H5_Å": 1.22, "bonded": "C to 2 Ir; H to 1 Ir (×2); C to 1 Ir"}, "top": {"eV_against_the_top_on_the_structures_mesh": 0.0, "parting_C3–H5_Å": 1.44, "bonded": "C to 2 Ir; H to 1 Ir (×2); C to 1 Ir"}, "after": {"eV_against_the_top_on_the_structures_mesh": -0.7, "parting_C3–H5_Å": 2.55, "bonded": "C to 2 Ir; H to 1 Ir; C to 1 Ir; H to 2 Ir"}}, "at_the_top": {"bonds_to_the_slab_Å": {"C1–Ir(s)": [2.19, 2.32], "H2–Ir(s)": [1.9], "C3–Ir(s)": [2.26], "H5–Ir(s)": [1.7]}, "own_bonds_Å": {"C1–H2": 1.18, "C1–C3": 1.47, "C3–C6": 1.52, "C6–C9": 1.53, "C9–C12": 1.55, "C1–C15": 1.52, "C12–C15": 1.53}, "bader_charge_e": 0.02, "bader_charges_e": {"C1": -0.18, "C3": -0.07, "C6": 0.05, "C9": 0.04, "C12": 0.03, "C15": 0.05}, "work_function_eV": {"clean": 5.53, "with_it": 4.42}, "d_band_centre_of_the_bonded_atoms_when_clean_eV": -1.9, "largest_move_of_a_slab_atom_Å": 0.11, "wavenumbers_cm-1": "623i 54 61 87 117 133 240 268 346 462 477 493 575 691 734 790 845 870 907 947 969 1018 1041 1076 1083 1137 1163 1199 1212 1228 1252 1287 1307 1323 1327 1344 1412 1417 1431 1437 1834 2140 2873 2877 2909 2911 2963 2963 2973 2982 3016", "structure_Å": "C1 0.00 0.00 1.77; H2 0.45 -1.08 1.89; C3 -1.37 -0.01 2.32; H4 -1.82 -0.99 2.47; H5 -2.37 0.56 1.45; C6 -1.62 1.00 3.44; H7 -2.69 1.01 3.71; H8 -1.07 0.61 4.32; C9 -1.14 2.40 3.08; H10 -1.83 2.82 2.33; H11 -1.22 3.05 3.97; C12 0.30 2.43 2.51; H13 0.96 3.04 3.15; H14 0.29 2.91 1.53; C15 0.94 1.04 2.35; H16 1.26 0.66 3.34; H17 1.85 1.11 1.74; Ir(s) 0.81 -1.32 0.05; Ir(s) -1.34 0.45 0.10"}}, "run_times": ["a search for a fragment's poses with the learned potential PET-MAD (89 atoms): 647 s on 16 vCPUs (AMD EPYC).", "a search for a step's saddles with the learned potential PET-MAD (89 atoms): 1,039 s on 16 vCPUs (AMD EPYC).", "rev-vdW-DF2 search for a saddle and its ends in our DFT code, with the learned potential PET-MAD choosing the steps, 2 runs (89 atoms): 559 to 907 s each on 16 vCPUs (AMD EPYC, Intel Xeon).", "rev-vdW-DF2 relaxation of a slab in our DFT code (72 atoms): 37 s on 16 vCPUs (AMD EPYC).", "rev-vdW-DF2 single point on a slab in our DFT code, with a search for lower electronic states, 3 runs (72 to 89 atoms): 43 to 552 s each on 16 vCPUs (AMD EPYC, Intel Xeon).", "r²SCAN+rVV10 single point on a slab in our DFT code, with a search for lower electronic states, 2 runs (72 to 89 atoms): 302 to 327 s each on 16 vCPUs (AMD EPYC, Intel Xeon).", "optB88-vdW single point on a slab in our DFT code, with a search for lower electronic states, 2 runs (72 to 89 atoms): 68 to 76 s each on 16 vCPUs (AMD EPYC).", "RPBE single point on a slab in our DFT code, with a search for lower electronic states, 2 runs (72 to 89 atoms): 53 to 63 s each on 16 vCPUs (AMD EPYC).", "searches for saddles and their ends with a learned potential, and not DFT (89 atoms): 35 s on one shared H100.", "rev-vdW-DF2 force constants of an adsorbate by finite differences in our DFT code, 3 runs (89 atoms): 518 to 1,350 s each on 16 vCPUs (AMD EPYC, Intel Xeon)."]}